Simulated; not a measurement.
{"formula": "La4IrPt2", "space_group": "C2/m", "property": "relaxed structure and formation energy", "method": {"name": "r²SCAN", "program": "our DFT code", "known_error": "On alloys and other crystals with few anions or none in our tests, it missed measured formation enthalpies by 0.05 eV per atom and volumes by 1.5% on average. Its competing phases and elements may have used any of our builds. Put on one zero, their energies agreed within 0.13 meV per atom in nine of ten, but about one magnetic run in fifty ended in another state."}, "notes": ["A learned potential took the relaxation's first steps, and DFT finished it. No distortion of lower symmetry was looked for, except any that an order of spins or orbitals brings, so the crystal may be unstable against one.", "The values with spin–orbit coupling rest on a further run, with no atom moved. All the others leave it out. In our tests on six compounds, our DFT code and VASP differed by 0.01 eV per atom on average in the coupling's effect on the formation energy.", "The hull is built from a list of measured and predicted phases of these elements, in the same method. Most of those were relaxed by a learned potential and then loosely by DFT, which in a few left the potential's cell as it was.", "In our tests the cohesive energies of 22 transition metals missed by 0.4 eV per atom on average, and a compound carries its elements' errors in proportion.", "The states at the Fermi level are averaged over about 0.1 eV.", "A label such as La1 counts that element's sites, in the structure's order.", "The formation energy is relative to double hcp La, fcc Ir and fcc Pt.", "Our list of phases has no other structure of this formula, so none was compared."], "values": {"formation_energy_eV_per_atom": -0.965, "energy_above_hull_meV_per_atom": 56, "cohesive_energy_eV_per_atom": 5.85, "band_gap_eV": 0.0, "states_at_fermi_level_per_eV_per_atom": 0.62, "unenhanced_sommerfeld_coefficient_mJ_per_K2_per_mol_of_atoms": 1.46, "density_g_per_cm3": 9.02, "volume_Å3_per_atom": 29.95, "magnetic_order": "none", "formation_energy_with_spin_orbit_eV_per_atom": -0.925, "band_gap_with_spin_orbit_eV": 0.0, "states_at_fermi_level_with_spin_orbit_per_eV_per_atom": 0.68, "dimensions_of_bonding": 3, "is_polar": false, "nearest_neighbours_Å": {"La–Pt": 2.91, "La–Ir": 2.94}, "neighbours": {"La1": "3 Pt (1 at 2.91 and 2 at 2.96 Å) and 1 Ir at 2.97 Å", "La2": "2 Ir at 2.94 Å, 3 Pt (2 at 3.00 and 1 at 3.03 Å) and 4 La (1 at 3.94, 1 at 4.05 and 2 at 4.14 Å)", "Ir": "6 La (4 at 2.94 and 2 at 2.97 Å) and 2 Pt at 3.28 Å", "Pt": "6 La at 2.91 to 3.03 Å and 1 Ir at 3.28 Å"}, "lowest_mixture_of_other_formulas": [{"formula": "LaPt", "space_group": "Cmcm", "share_of_atoms": 0.571, "formation_energy_eV_per_atom": -1.273, "structure_is_from": "the Materials Project"}, {"formula": "La2Ir", "space_group": "Pnma", "share_of_atoms": 0.429, "formation_energy_eV_per_atom": -0.685, "structure_is_from": "Alexandria"}], "energy_above_that_mixture_meV_per_atom": 56}, "structure": {"cell": {"a": 15.011, "b": 4.367, "c": 7.19, "beta": 117.2}, "sites": [["La", "4i", 0.1344, 0, 0.7989], ["La", "4i", 0.3847, 0, 0.7188], ["Ir", "2a", 0, 0, 0], ["Pt", "4i", 0.2457, 0, 0.2524]], "relaxed_in": "r²SCAN", "before_relaxation": {"source": "a calculated one from the Alexandria database", "space_group": "C2/m", "cell": {"a": 15.076, "b": 4.36, "c": 7.265, "beta": 117.82}, "sites": [["La", "4i", 0.1319, 0, 0.7998], ["La", "4i", 0.3818, 0, 0.7189], ["Ir", "2a", 0, 0, 0], ["Pt", "4i", 0.2494, 0, 0.253]]}}, "notes_on_the_results": {"notes": ["No lower state came from starting with parallel or opposed spins."]}, "run_times": {"relaxation_and_ground_state": ["The learned potential PET-MAD, first guess at the structure, which DFT may not use (7 atoms): 8 s on 4 vCPUs (AMD EPYC).", "Our DFT code, r²SCAN single point, 9 runs (7 atoms): from 12 s (160 k-points, light settings) to 39 s (160 k-points, spin-polarised, light settings) on 4 vCPUs (AMD EPYC), summing to 3.5 min.", "Our DFT code, r²SCAN single point, 3 runs: from 13 s (7 atoms, 480 k-points) to 18 s (14 atoms, 80 k-points, spin-polarised, light settings) on 16 vCPUs (AMD EPYC), summing to 48 s.", "Our DFT code, r²SCAN relaxation (7 atoms, 200 k-points, 6 steps): 16 s on 16 vCPUs (AMD EPYC).", "Our DFT code, r²SCAN single point with band energies (7 atoms, 225 k-points, bands at 296 k-points): 17 s on 16 vCPUs (AMD EPYC).", "Our DFT code, r²SCAN single point with density of states (7 atoms, 108 k-points, 864-point k-mesh for the density of states): 11 s on 16 vCPUs (AMD EPYC).", "Our DFT code, r²SCAN+SOC single point with density of states (7 atoms, 108 k-points, 864-point k-mesh for the density of states): 39 s on 16 vCPUs (AMD EPYC).", "Together these used 49 vCPU-minutes."]}}